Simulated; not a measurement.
{"formula": "Ag2Ga10Sn", "space_group": "Fmmm", "property": "plasma frequency and Fermi velocity", "method": {"name": "r²SCAN", "program": "The DFT code and BoltzTraP2 26.3.1", "known_error": "In our tests on 28 metals, its plasma frequencies missed the measured ones by 13% in the median and were mostly too high, most of all in the magnets Fe and FeSn, at 1.7 and 2.6 times the measured."}, "notes": ["The sums over the Fermi surface are at 300 K, without spin–orbit coupling. The plasma frequency is Drude's, unscreened. All electrons are taken to have one mean free path λ, which isn't calculated. Correlations that make electrons heavier are left out.", "The remaining notes are on the crystal's structure and ground state.", "r²SCAN puts grey tin, the reference for Sn, about 0.1 eV per atom too far below white tin, the metal (against the real difference in Mehl et al., arXiv:2010.07168). So a metal's formation energy can be about 0.1 eV too high for each Sn atom, as our fit to measured intermetallics also finds, with a wide scatter. That changes its energy above the hull only where elemental Sn is a competing phase."], "caution": "Some of these results are doubtful; see the notes after them.", "values": {"plasma_frequency_eV": 6.67, "rms_fermi_velocity_1e5_m_per_s": 9.48, "resistivity_times_mean_free_path_1e-16_ohm_m2": 11.4, "lowest_plasma_frequency_eV": 5.82, "highest_plasma_frequency_eV": 7.7, "resistivity_times_mean_free_path_along_best_axis_1e-16_ohm_m2": 8.9, "resistivity_times_mean_free_path_along_worst_axis_1e-16_ohm_m2": 14.8}, "structure": {"cell": {"a": 5.349, "b": 11.727, "c": 15.888}, "sites": [["Ag", "8e", 0.25, 0.25, 0], ["Ga", "8d", 0.25, 0, 0.25], ["Ga", "16m", 0, 0.1082, 0.3933], ["Ga", "16m", 0, 0.1806, 0.1747], ["Sn", "4a", 0, 0, 0]], "relaxed_in": "r²SCAN", "starting_structure": "a calculated one from the Alexandria database"}, "ground_state": {"method": "r²SCAN", "program": "dft", "energy_above_hull_meV_per_atom": 172, "magnetic_order": "none"}, "notes_on_the_results": {"notes": ["The plasma frequency is 7.70 eV along a, 6.34 along b and 5.82 along c, with a root mean square of 6.67. On their own k-mesh, these sums have 0.36 states per eV and atom at the Fermi level.", "The resistivity times λ is 8.90 × 10⁻¹⁶ Ω m² along a, 12.1 along b and 14.8 along c, with a harmonic mean of 11.4.", "A check of the slopes at some points suggests that the interpolation makes the plasma frequency about 4% too low.", "The remaining notes are on the crystal's structure and ground state.", "The crystal's relaxation moved far from the starting structure."]}, "run_times": {"this_property": ["r²SCAN single point with band energies, 17 runs (13 atoms, 192 k-points): from 11 s (bands at 70 k-points) to 89 s (bands at 1,417 k-points) on 16 vCPUs, summing to 11 min.", "BoltzTraP2, band interpolation and Boltzmann transport, 5 runs (13 atoms, 7 bands): from 11 s (70 irreducible k-points) to 69 s (2,835 irreducible k-points) on 4 vCPUs (AMD EPYC), summing to 2.1 min.", "BoltzTraP2, band interpolation and Boltzmann transport (13 atoms, 7 bands, 8,007 irreducible k-points): 3.8 min on 32 vCPUs (AMD EPYC).", "Together these used 5.1 vCPU-hours."]}}